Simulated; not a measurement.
{"formula": "YMg8Cu4", "space_group": "I4/mmm", "property": "plasma frequency and Fermi velocity", "method": {"name": "r²SCAN", "program": "The DFT code and BoltzTraP2 26.3.1", "known_error": "In our tests on 28 metals, its plasma frequencies missed the measured ones by 13% in the median and were mostly too high, most of all in the magnets Fe and FeSn, at 1.7 and 2.6 times the measured."}, "notes": ["BoltzTraP2 interpolated the bands from 1503 irreducible k-points. The sums over the Fermi surface are at 300 K, without spin–orbit coupling. The plasma frequency is Drude's, unscreened. All electrons are taken to have one mean free path λ, which isn't calculated. Correlations that make electrons heavier are left out."], "values": {"plasma_frequency_eV": 4.49, "rms_fermi_velocity_1e5_m_per_s": 5.29, "resistivity_times_mean_free_path_1e-16_ohm_m2": 14.4, "lowest_plasma_frequency_eV": 4.36, "highest_plasma_frequency_eV": 4.72, "resistivity_times_mean_free_path_along_best_axis_1e-16_ohm_m2": 13.2, "resistivity_times_mean_free_path_along_worst_axis_1e-16_ohm_m2": 15.1}, "structure": {"cell": {"a": 9.46, "c": 5.352}, "sites": [["Y", "2a", 0, 0, 0], ["Mg", "8i", 0.3413, 0, 0], ["Mg", "8j", 0.2841, 0.5, 0], ["Cu", "8f", 0.25, 0.25, 0.25]], "relaxed_in": "r²SCAN", "starting_structure": "a calculated one from the Alexandria database"}, "ground_state": {"method": "r²SCAN", "program": "dft", "energy_above_hull_meV_per_atom": 40, "magnetic_order": "none"}, "notes_on_the_results": {"notes": ["The plasma frequency is 4.36 eV in the ab plane and 4.72 along c, with a root mean square of 4.49. On their own k-mesh, these sums have 0.51 states per eV and atom at the Fermi level.", "The resistivity times λ is 15.1 × 10⁻¹⁶ Ω m² in the ab plane and 13.2 along c, with a harmonic mean of 14.4."]}, "run_times": {"this_property": ["r²SCAN single point with band energies (13 atoms, 180 k-points, bands at 42 k-points): 25 s on 4 vCPUs (AMD EPYC).", "r²SCAN single point with band energies, 9 runs (13 atoms, 180 k-points): from 7 s (bands at 94 k-points) to 27 s (bands at 320 k-points) on 16 vCPUs (AMD EPYC), summing to 3.0 min.", "BoltzTraP2, band interpolation and Boltzmann transport, 5 runs (13 atoms, 8 bands): from 5 s (42 irreducible k-points) to 21 s (1,503 irreducible k-points) on 4 vCPUs (Intel Xeon), summing to 49 s.", "Together these used 53 vCPU-minutes."]}}